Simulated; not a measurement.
{"formula": "TiTaO4", "space_group": "Pc", "property": "band gap and magnetic moments under pressure", "method": {"name": "r²SCAN+U (U = 1.4 eV on Ti), from cells of slightly less and more volume with the shape and atoms relaxed, at 0 K", "program": "dft", "known_error": "In our tests of r²SCAN on nine mostly stiff crystals without moments, the gap's dE/d ln V was on average 1.0 eV from the measured one and its dE/dP 7 meV per GPa, though a soft crystal's error per GPa can be many times that, and those tests say nothing of a magnet's slopes."}, "notes": ["The slopes leave out spin–orbit coupling, which can change them.", "The remaining notes are on the crystal's structure and ground state.", "r²SCAN+U can choose the wrong magnetic order, or give one to a crystal that really has none.", "A U can give moments to a compound with one d electron that really has none, as it does the metal SrVO₃, and VO₂, whose ions really pair.", "With a U, an order of the d orbitals can distort a crystal far more than it really does."], "caution": "Some of these results are doubtful; see the notes after them.", "structure": {"cell": {"a": 4.717, "b": 5.646, "c": 5.087, "beta": 90.26}, "sites": [["Ti", "2a", 0, 0.1607, 0], ["Ta", "2a", 0.4985, 0.3247, 0.4963], ["O", "2a", 0.228, 0.1251, 0.6562], ["O", "2a", 0.2728, 0.3814, 0.1671], ["O", "2a", 0.7132, 0.3904, 0.8193], ["O", "2a", 0.7605, 0.111, 0.3436]], "relaxed_in": "r²SCAN+U (U = 1.4 eV on Ti)", "starting_structure": "a calculated one from the Open Quantum Materials Database"}, "values": {"gap_slope_with_pressure_meV_per_GPa": null, "gap_slope_with_log_volume_eV": null, "least_direct_gap_slope_with_log_volume_eV": 3.24, "log_moment_slope_with_log_volume": 0.14, "hydrostatic_bulk_modulus_GPa": 205}, "ground_state": {"method": "r²SCAN+U", "program": "dft", "energy_above_hull_meV_per_atom": 0, "band_gap_eV": 1.37, "band_gap_with_spin_orbit_eV": 1.36, "magnetic_order": "ferromagnetic", "kind_of_order_is_decided_in_this_method": false}, "notes_on_the_results": {"notes": ["With 2% less and more volume (steps of 0.02 in ln V), and the shape and atoms relaxed, in the same magnetic order, the pressure changes by +4.23 and −3.96 GPa, which is a bulk modulus of 205 GPa. Each 1% of volume changes a by 0.33%, b by 0.31% and c by 0.36%, and the angles too.", "The r²SCAN+U gap changes by −97 meV when squeezed and by +56 meV when stretched. Those make no single slope, as the bottom of the conduction bands moves to another k-point when squeezed. The squeezed side alone gives a dE/d ln V of 4.83 eV and the stretched side 2.79, and neither counts as a result.", "The least direct gap changes by −63 meV when squeezed and by +67 meV when stretched, so its dE/d ln V is 3.24 eV and its dE/dP is −15.8 meV per GPa.", "The integral of the spin density's size, which is 0.18 μB per atom, changes by −0.27% when squeezed and by +0.29% when stretched, so d ln m/d ln V is 0.14. The net moment doesn't change.", "The remaining notes are on the crystal's structure and ground state.", "The crystal's relaxation began in space group P2/c with 12 atoms in the primitive cell, and didn't keep that symmetry.", "The magnetic order is undecided, since the lowest states are too close to rank with confidence.", "The gap depends on the order: in r²SCAN+U and on the same k-points, another state, with opposed spins and no net moment, has a gap that is 0.20 eV wider."]}, "run_times": {"this_property": ["r²SCAN+U relaxation in a fixed cell, 9 runs (12 atoms, 300 k-points, spin-polarised): from 31 s (1 step) to 1.7 min (6 steps) on 16 vCPUs (AMD EPYC), summing to 11 min.", "r²SCAN+U single point with band energies, 3 runs (12 atoms, 300 k-points, spin-polarised): from 29 s (bands at 98 k-points) to 32 s (bands at 99 k-points) on 16 vCPUs (AMD EPYC), summing to 92 s.", "Together these used 3.2 vCPU-hours."]}}